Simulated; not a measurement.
{"series": "Ti(CH3CH(CH3)O)* → Ti(CH3C(CH3)O)* + H*, on the clean faces of conductors", "what_changes": "the face", "about": "These values are gathered from the members' own records, and the series may have further members that aren't given here. A pair of members is compared in the methods that have both. The methods disagree on it if two put it in opposite orders, each by more than any stated margin, and it's otherwise too close to tell if one is within that margin. Signs are counted likewise. A percentage is null where the mean size is within the margin. Agreement between methods doesn't show that they're right.", "quantities": [{"quantity": "the reaction's energy, in eV", "methods_and_checks": ["Plane-wave PAW DFT. rev-vdW-DF2 made the structures and vibrations, from starts that learned potentials proposed, and r²SCAN+rVV10, optB88-vdW and RPBE are single points on those structures. optB88-vdW is close kin to rev-vdW-DF2, so their agreement shows little, and RPBE has no dispersion, so it binds large fragments too weakly. A star marks what is adsorbed. Each fragment is alone in its cell on a clean face, where a film that grows is crowded and rough. Energies are electronic, with no zero-point energy unless they say so. Against 9 binding energies of H, O and small molecules on Ru, Rh and Ir, derived from measurements, the mean absolute error was 0.33 eV (29% of the mean size) in rev-vdW-DF2, 0.49 (43%) in r²SCAN+rVV10, 0.33 (29%) in optB88-vdW and 0.29 (25%) in RPBE. In rev-vdW-DF2, all of them were too strong. RPBE's error is mostly that of NH₃ and two alkanes, which it binds too weakly or not at all. In rev-vdW-DF2, 7 differences between them of over 0.2 eV (0.61 on average) were 25% off, and 100% had the right sign. So rev-vdW-DF2 missed our pass mark (0.2 eV and 25%, with differences under 50% off and 85% right in sign). Trends between faces are barely tested. No measured case had a halogen, a precursor or a large ligand, or was on Mo or a compound. In all 26 whole reactions that were checked against tabulated enthalpies (of metal halides, carbonyls and RuO₄), all four methods put the way from the gaseous precursor to the film too far uphill, by a mean 1.6 to 1.9 eV a molecule (47% to 57% of the mean size). Their spread doesn't show this error, and how it's shared among the steps is unknown."], "members": [{"member": "Al₃Ti(110)", "note": "Ti(CH3C(CH3)O)* has a moment in r²SCAN+rVV10 that differs from rev-vdW-DF2's by over 2 μB, so that energy may include the slab's own magnetism.", "rev-vdW-DF2": 0.52, "r²SCAN+rVV10": 0.6, "optB88-vdW": 0.55, "RPBE": 1.16}, {"member": "C49-TiSi₂(021)", "rev-vdW-DF2": 0.27, "r²SCAN+rVV10": 0.22, "optB88-vdW": 0.31, "RPBE": 0.6}, {"member": "C54-TiSi₂(111)", "rev-vdW-DF2": 0.56, "r²SCAN+rVV10": 0.57, "optB88-vdW": 0.61, "RPBE": 0.86}, {"member": "C54-TiSi₂(131)", "rev-vdW-DF2": 0.39, "r²SCAN+rVV10": 0.37, "optB88-vdW": 0.39, "RPBE": 0.37}, {"member": "TiN(100)", "rev-vdW-DF2": 0.93, "r²SCAN+rVV10": 0.97, "optB88-vdW": 0.9, "RPBE": 0.89}, {"member": "Ti₅Si₃(0001)", "note": "Ti(CH3CH(CH3)O)* has no spin in r²SCAN+rVV10, which would make the slab a stronger magnet. Its energy includes rev-vdW-DF2's change with spin less the clean slab's, of -0.05 eV. Ti(CH3CH(CH3)O)* had the program's warning on its electronic state: unconfirmed state. Ti(CH3C(CH3)O)* has no spin in r²SCAN+rVV10, which would make the slab a stronger magnet. Its energy includes rev-vdW-DF2's change with spin less the clean slab's, of -0.08 eV. H* has no spin in r²SCAN+rVV10, which would make the slab a stronger magnet. Its energy includes rev-vdW-DF2's change with spin less the clean slab's, of -0.03 eV. H* had the program's warning on its electronic state: changed order, unconfirmed state.", "rev-vdW-DF2": -1.04, "r²SCAN+rVV10": -1.07, "optB88-vdW": -0.94, "RPBE": -0.48}, {"member": "γ-TiAl(110)", "note": "Ti(CH3CH(CH3)O)* has a moment, but r²SCAN+rVV10 would make the whole slab a magnet. So that method ran without spin, and its energy includes rev-vdW-DF2's change with spin, of -0.02 eV. Ti(CH3C(CH3)O)* has a moment, but r²SCAN+rVV10 would make the whole slab a magnet. So that method ran without spin, and its energy includes rev-vdW-DF2's change with spin, of -0.00 eV. Ti(CH3C(CH3)O)* has a moment in RPBE that differs from rev-vdW-DF2's by over 2 μB, so that energy may include the slab's own magnetism.", "rev-vdW-DF2": -0.02, "r²SCAN+rVV10": -0.04, "optB88-vdW": 0.05, "RPBE": 0.33}], "agreement": {"margin": 0.05, "all methods but RPBE": {"on_each_member's_sign": {"agree": 6, "disagree": 0, "too_close_to_tell": 1}, "on_each_pair's_order": {"agree": 20, "disagree": 0, "too_close_to_tell": 1}}, "all methods": {"on_each_member's_sign": {"agree": 6, "disagree": 0, "too_close_to_tell": 1}, "on_each_pair's_order": {"agree": 16, "disagree": 3, "too_close_to_tell": 2}}, "r²SCAN+rVV10 against rev-vdW-DF2": {"on_each_member's_sign": {"agree": 6, "disagree": 0, "too_close_to_tell": 1}, "on_each_pair's_order": {"agree": 20, "disagree": 0, "too_close_to_tell": 1}, "mean_difference": 0.00143, "mean_absolute_difference_as_percent_of_the_mean_size": 6.7, "mean_absolute_difference_in_changes_between_members_as_percent_of_their_mean_size": 7.7}, "optB88-vdW against rev-vdW-DF2": {"on_each_member's_sign": {"agree": 6, "disagree": 0, "too_close_to_tell": 1}, "on_each_pair's_order": {"agree": 20, "disagree": 0, "too_close_to_tell": 1}, "mean_difference": 0.0371, "mean_absolute_difference_as_percent_of_the_mean_size": 8.6, "mean_absolute_difference_in_changes_between_members_as_percent_of_their_mean_size": 7.5}, "RPBE against rev-vdW-DF2": {"on_each_member's_sign": {"agree": 6, "disagree": 0, "too_close_to_tell": 1}, "on_each_pair's_order": {"agree": 16, "disagree": 2, "too_close_to_tell": 3}, "mean_difference": 0.303, "mean_absolute_difference_as_percent_of_the_mean_size": 60.1, "mean_absolute_difference_in_changes_between_members_as_percent_of_their_mean_size": 44.4}}}, {"quantity": "the barrier, as the rise from the reactants to the highest of them, the top and the products, in eV", "methods_and_checks": ["Plane-wave PAW DFT. rev-vdW-DF2 made the structures and vibrations, from starts that learned potentials proposed, and r²SCAN+rVV10, optB88-vdW and RPBE are single points on those structures. optB88-vdW is close kin to rev-vdW-DF2, so their agreement shows little, and RPBE has no dispersion, so it binds large fragments too weakly. A star marks what is adsorbed. Each fragment is alone in its cell on a clean face, where a film that grows is crowded and rough. Energies are electronic, with no zero-point energy unless they say so. Against 15 barriers of small molecules on Ru, Rh, Ir and NiAl, derived from measurements (three are those of functionals that match molecular beams, one of them RPBE), the mean absolute error was 0.41 eV (46% of the mean size) in rev-vdW-DF2, 0.50 (55%) in r²SCAN+rVV10, 0.35 (39%) in optB88-vdW and 0.16 (18%) in RPBE. On average rev-vdW-DF2 put the 7 from the gas 0.56 eV (77%) too low, the 5 splittings on the surface 0.29 eV (31%) too low and the 3 recombinations 0.28 eV (22%) too high. In rev-vdW-DF2, 29 differences between them of over 0.2 eV (0.87 on average) were 58% off, and 86% had the right sign. So rev-vdW-DF2 missed our pass mark (0.2 eV and 25%, with differences under 50% off and 85% right in sign). RPBE met it. Trends between faces are barely tested. No measured case had a halogen, a precursor or a large ligand, or was on Mo or a silicide. In all 26 whole reactions that were checked against tabulated enthalpies (of metal halides, carbonyls and RuO₄), all four methods put the way from the gaseous precursor to the film too far uphill, by a mean 1.6 to 1.9 eV a molecule (47% to 57% of the mean size). Their spread doesn't show this error, and how it's shared among the steps is unknown."], "members": [{"member": "Al₃Ti(110)", "note": "Ti(CH3C(CH3)O)* has a moment in r²SCAN+rVV10 that differs from rev-vdW-DF2's by over 2 μB, so that energy may include the slab's own magnetism. ", "rev-vdW-DF2": 0.82, "r²SCAN+rVV10": 1.04, "optB88-vdW": 0.87, "RPBE": 1.24}, {"member": "C49-TiSi₂(021)", "rev-vdW-DF2": 0.94, "r²SCAN+rVV10": 0.97, "optB88-vdW": 0.99, "RPBE": 1.23}, {"member": "C54-TiSi₂(111)", "note": "The saddle's mode hardly changes the reacting C–H distance, so it's mainly another motion, such as a turn, a slide or an approach to the slab. ", "rev-vdW-DF2": 1.13, "r²SCAN+rVV10": 1.17, "optB88-vdW": 1.18, "RPBE": 1.38}, {"member": "C54-TiSi₂(131)", "rev-vdW-DF2": 0.97, "r²SCAN+rVV10": 1.01, "optB88-vdW": 1.01, "RPBE": 1.22}, {"member": "TiN(100)", "rev-vdW-DF2": 0.93, "r²SCAN+rVV10": 0.97, "optB88-vdW": 0.9, "RPBE": 0.89}, {"member": "Ti₅Si₃(0001)", "note": "Ti(CH3CH(CH3)O)* has no spin in r²SCAN+rVV10, which would make the slab a stronger magnet. Its energy includes rev-vdW-DF2's change with spin less the clean slab's, of -0.05 eV. Ti(CH3CH(CH3)O)* had the program's warning on its electronic state: unconfirmed state. Ti(CH3C(CH3)O)* has no spin in r²SCAN+rVV10, which would make the slab a stronger magnet. Its energy includes rev-vdW-DF2's change with spin less the clean slab's, of -0.08 eV. H* has no spin in r²SCAN+rVV10, which would make the slab a stronger magnet. Its energy includes rev-vdW-DF2's change with spin less the clean slab's, of -0.03 eV. H* had the program's warning on its electronic state: changed order, unconfirmed state. The top has no spin in r²SCAN+rVV10, which would make the slab a stronger magnet. Its energy includes rev-vdW-DF2's change with spin less the clean slab's, of -0.06 eV. The top had the program's warning on its electronic state: unconfirmed state.", "rev-vdW-DF2": 0.34, "r²SCAN+rVV10": 0.41, "optB88-vdW": 0.4, "RPBE": 0.6}, {"member": "γ-TiAl(110)", "note": "Ti(CH3CH(CH3)O)* has a moment, but r²SCAN+rVV10 would make the whole slab a magnet. So that method ran without spin, and its energy includes rev-vdW-DF2's change with spin, of -0.02 eV. Ti(CH3C(CH3)O)* has a moment, but r²SCAN+rVV10 would make the whole slab a magnet. So that method ran without spin, and its energy includes rev-vdW-DF2's change with spin, of -0.00 eV. Ti(CH3C(CH3)O)* has a moment in RPBE that differs from rev-vdW-DF2's by over 2 μB, so that energy may include the slab's own magnetism. ", "rev-vdW-DF2": 0.77, "r²SCAN+rVV10": 0.75, "optB88-vdW": 0.85, "RPBE": 0.91}], "agreement": {"margin": 0.05, "all methods but RPBE": {"on_each_member's_sign": {"agree": 7, "disagree": 0}, "on_each_pair's_order": {"agree": 13, "disagree": 2, "too_close_to_tell": 6}}, "all methods": {"on_each_member's_sign": {"agree": 7, "disagree": 0}, "on_each_pair's_order": {"agree": 13, "disagree": 2, "too_close_to_tell": 6}}, "r²SCAN+rVV10 against rev-vdW-DF2": {"on_each_member's_sign": {"agree": 7, "disagree": 0}, "on_each_pair's_order": {"agree": 14, "disagree": 2, "too_close_to_tell": 5}, "mean_difference": 0.06, "mean_absolute_difference_as_percent_of_the_mean_size": 7.8, "mean_absolute_difference_in_changes_between_members_as_percent_of_their_mean_size": 27.7}, "optB88-vdW against rev-vdW-DF2": {"on_each_member's_sign": {"agree": 7, "disagree": 0}, "on_each_pair's_order": {"agree": 15, "disagree": 0, "too_close_to_tell": 6}, "mean_difference": 0.0429, "mean_absolute_difference_as_percent_of_the_mean_size": 6.1, "mean_absolute_difference_in_changes_between_members_as_percent_of_their_mean_size": 12.8}, "RPBE against rev-vdW-DF2": {"on_each_member's_sign": {"agree": 7, "disagree": 0}, "on_each_pair's_order": {"agree": 13, "disagree": 1, "too_close_to_tell": 7}, "mean_difference": 0.224, "mean_absolute_difference_as_percent_of_the_mean_size": 28.0, "mean_absolute_difference_in_changes_between_members_as_percent_of_their_mean_size": 58.5}}}]}